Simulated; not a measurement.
{"formula": "C6H8AgBrN2", "space_group": "P2_1/c", "property": "band gap under pressure", "method": {"name": "r²SCAN+rVV10, from cells of slightly less and more volume with the shape and atoms relaxed, at 0 K", "program": "dft", "known_error": "In our tests of r²SCAN on nine mostly stiff crystals without moments, the gap's dE/d ln V was on average 1.0 eV from the measured one and its dE/dP 7 meV per GPa, though a soft crystal's error per GPa can be many times that."}, "notes": ["Its molecules, chains or layers are only weakly bound to one another, so the modulus, and any slope per GPa, is rough.", "The remaining notes are on the crystal's structure and ground state.", "r²SCAN+rVV10 puts Cu's and Ag's filled d levels too high, so such a compound's gap is typically 0.6 to 1.1 eV too narrow, and can close."], "structure": {"cell": {"a": 6.285, "b": 7.149, "c": 17.444, "beta": 100.72}, "sites": [["Ag", "4e", 0.1026, 0.0498, 0.0832], ["C", "4e", 0.0104, 0.4956, 0.2487], ["C", "4e", 0.1252, 0.04, 0.6898], ["C", "4e", 0.2959, 0.0925, 0.8436], ["C", "4e", 0.3386, 0.1033, 0.7095], ["C", "4e", 0.4235, 0.1296, 0.7885], ["C", "4e", 0.4735, 0.1378, 0.6485], ["N", "4e", 0.092, 0.0301, 0.8246], ["N", "4e", 0.3479, 0.2185, 0.5767], ["H", "4e", 0.0486, 0.4835, 0.1296], ["H", "4e", 0.154, 0.0485, 0.2649], ["H", "4e", 0.2566, 0.1151, 0.5463], ["H", "4e", 0.3601, 0.1121, 0.9053], ["H", "4e", 0.3939, 0.7328, 0.8286], ["H", "4e", 0.4123, 0.6801, 0.692], ["H", "4e", 0.4531, -0.0042, 0.3644], ["H", "4e", 0.4565, 0.2557, 0.5425], ["Br", "4e", 0.2208, 0.765, 0.516]], "relaxed_in": "r²SCAN+rVV10", "starting_structure": "a measured one from the Crystallography Open Database"}, "values": {"gap_slope_with_pressure_meV_per_GPa": -120, "gap_slope_with_log_volume_eV": 1.82, "least_direct_gap_slope_with_log_volume_eV": 1.82, "hydrostatic_bulk_modulus_GPa": 15.2}, "ground_state": {"method": "r²SCAN+rVV10", "program": "dft", "energy_above_hull_meV_per_atom": 191, "band_gap_eV": 2.7, "magnetic_order": "none"}, "notes_on_the_results": {"notes": ["With 2% less and more volume (steps of 0.02 in ln V), and the shape and atoms relaxed, the pressure changes by +0.32 and −0.28 GPa, which is a bulk modulus of 15.2 GPa. Each 1% of volume changes a by 0.26%, b by 0.52% and c by 0.15%, and the angles too.", "The r²SCAN+rVV10 gap changes by −38 meV when squeezed and by +35 meV when stretched, so dE/d ln V is 1.82 eV and dE/dP is −120.1 meV per GPa.", "The gap stays direct, so the least direct gap has nearly the same slope.", "The remaining notes are on the crystal's structure and ground state.", "Its volume ends 6% smaller than in the measured structure from which it began. The calculation leaves out thermal and zero-point expansion."]}, "run_times": {"this_property": ["r²SCAN+rVV10 relaxation in a fixed cell, 9 runs (72 atoms, 60 k-points): from 32 s (2 steps) to 2.1 min (7 steps) on 16 vCPUs, summing to 11 min.", "r²SCAN+rVV10 single point with band energies, 3 runs (72 atoms, 12 k-points, bands at 38 k-points): 18 to 63 s each on 16 vCPUs, summing to 2.1 min.", "Together these used 3.4 vCPU-hours."]}}